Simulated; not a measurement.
{"formula": "WO3", "space_group": "P-1", "property": "point defect", "of": {"defect": "N on O's site", "site": ["O", "2i", 0.2154, 0.0342, 1.0052]}, "method": {"name": "HSE06 supercell at one k-point, with the atoms held where r²SCAN left them after a search in PBEsol, and corrected for its size", "program": "VASP 6.6.1, with our DFT code for the band gap and the permittivities, and pydefect 0.10.1 for the correction", "known_error": "Only two deep acceptors' levels were checked, which were 0.06 and 0.13 eV deeper than measured."}, "notes": ["Each charge's spin was chosen in PBEsol, at a k-point that splits degenerate levels, so a higher one may be the true one. Only the nearest neighbours are listed, so longer bonds may be left out.", "In such a compound of W, HSE06's gap may be too wide as well as too narrow, and the levels' depths err with it.", "The remaining notes are on the crystal's structure and ground state.", "The gap in r²SCAN is typically 20 to 30% too narrow, by our tests."], "caution": "Some of these results are doubtful; see the notes after them.", "structure": {"cell": {"a": 7.361, "b": 7.525, "c": 7.734, "alpha": 89.02, "beta": 89.31, "gamma": 89.33}, "sites": [["W", "2i", 0.2429, 0.022, 0.284], ["W", "2i", 0.2488, 0.5244, 0.2167], ["W", "2i", 0.2514, 0.5292, 0.7192], ["W", "2i", 0.257, 0.0267, 0.7815], ["O", "2i", -0.0001, 0.9667, 0.2828], ["O", "2i", 0.0019, 0.4663, 0.7805], ["O", "2i", 0.2178, 0.5351, 0.4947], ["O", "2i", 0.2154, 0.0342, 1.0052], ["O", "2i", 0.2169, 0.2586, 0.276], ["O", "2i", 0.214, 0.7588, 0.7693], ["O", "2i", 0.2855, 0.7589, 0.2246], ["O", "2i", 0.2835, 0.2585, 0.731], ["O", "2i", 0.2823, 0.488, 0.9947], ["O", "2i", 0.2843, 0.9871, 0.5054], ["O", "2i", 0.4979, 0.4655, 0.282], ["O", "2i", 0.4996, 0.0331, 0.2153]], "relaxed_in": "r²SCAN", "starting_structure": "a measured one from the Crystallography Open Database"}, "values": {"host_band_gap_eV": 2.97, "stable_charges": [1, -1], "transition_levels": [{"charges": "+1/-1", "above_valence_band_eV": 1.6, "below_conduction_band_eV": 1.37}]}, "ground_state": {"method": "r²SCAN", "program": "our DFT code", "energy_above_hull_meV_per_atom": 0, "magnetic_order": "none"}, "notes_on_the_results": {"notes": ["Charges from +1 to −1 were calculated, in a supercell of 64 atoms whose images lie 10.5 Å apart. There, at one mean-value k-point, away from Γ, VASP relaxed ten defect structures with PBEsol, and then, with r²SCAN, the best at each charge that the defect held. A relaxation stops, often at its first step in the second functional, once it is predicted to gain under 4 meV more in the first or 8 meV in the second, and that gain is counted. One that runs out of steps may have up to 50 meV left. The size correction (after Kumagai and Oba) uses a static permittivity of 11 to 79 by axis. Of three sites it is on the one that is lowest at a charge of −1, by 0.08 and 0.10 eV in PBEsol. Its other charges were started only there, and on another site its levels may differ. Of the twelve sites that O has, only three were calculated.", "VASP then ran HSE06 on three of the defect's structures and on the perfect cell, with the atoms held. Those are the states that were stable in r²SCAN or might become so, and the hybrid hasn't tested any other charge. The valence-band top is the perfect cell's highest level, moved by r²SCAN's step from its k-point to the true top, and the gap of 3.0 eV is HSE06's by our DFT code. These values leave out spin–orbit coupling, which narrows the ground state's gap by 0.05 eV.", "As the Fermi level rises through the gap, the defect's charge goes from +1 to −1. (+1/−1) lies 1.60 eV above the valence-band top and 1.37 eV below the conduction-band bottom. It takes more than one electron at once (negative U), and there the charge 0 lies 0.22 eV higher.", "Counting from the valence-band top, the study from r²SCAN's energies, in the same gap, has (+1/−1) at 1.58 eV.", "At a charge of −1, it has 2 W at 1.73 to 2.10 Å, where O had 2 W at 1.76 to 2.17 Å. At a charge of +1, with two unpaired electrons and 66% of the atoms' spin on one N, it has 2 W at 2.04 to 2.21 Å, where O had 2 W at 1.76 to 2.17 Å.", "At a charge of −1, HSE06 leaves a force of 0.7 eV/Å, net of any in the perfect cell, on an atom, so that state might gain up to some tenths of an eV by relaxing."]}, "run_times": {"this_property": ["Our DFT code, r²SCAN single point (32 atoms, 3×3×3 k-mesh): 17 s on 4 vCPUs (Intel Xeon 6975P-C).", "Our DFT code, HSE06 single point (32 atoms, 3×3×3 k-mesh): 2.1 min on 32 vCPUs (AMD EPYC).", "Our DFT code, r²SCAN single point with band energies (32 atoms, 48 k-points, bands at 4 k-points): 31 s on 16 vCPUs (Intel Xeon).", "Our DFT code, r²SCAN DFPT Γ-point phonons, permittivity and Born charges with their ground state (32 atoms, 36 k-points, further k-points of its own for the field's response): 4.0 min on 16 vCPUs (AMD EPYC).", "pydefect, finite-size charge corrections, 11 runs: 2 to 3 s each on 4 vCPUs, summing to 24 s.", "Its runs, timed or not, include those on the perfect crystal, and the semilocal search for the defect's structures."]}}